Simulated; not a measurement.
{"formula": "Sc2MgPt2", "space_group": "P4/mbm", "property": "orbital make-up of the electronic states", "method": {"name": "r²SCAN, with Löwdin's projections of the states", "program": "our DFT code", "known_error": "In our tests on 61 crystals, our DFT code and VASP agreed within 0.05 eV on a centre and 1 point on a share nine times in ten, but another choice of orbitals often changes a share by 10 to 60% of itself, and typically moves a centre by 0.1 eV, or by 0.3 for an early metal's d and 0.7 for a metal's p."}, "notes": ["Our DFT code projects the states on free atoms' orbitals, made orthogonal by Löwdin's method, and our own script averages over energy, so counts and shares are approximate.", "A shell's centre is the mean energy of the middle 80% of its filled states, over all its element's atoms, and its marks are the means around their 10% and 90% points. Its count includes its share of the bonds, so a formally empty shell has one too.", "Energies are from the Fermi level, and states are counted down to −12 eV, or −17 for Sc 3d. A shell may have gaps between its marks, so its centre is a mean and needn't be a level. Weight in a distant band can pull a mark far out, and the centre too.", "Densities of states are of both spins, and are converged to about 5%, except beside narrow peaks and in dips. Those at the Fermi level are averaged over about 0.1 eV, so beside a steep edge they take in its tail.", "The rest of the states lies in shells that aren't named, such as most elements' outer s, or in no orbital, as between the atoms. Most metals' empty p shells aren't projected on, so their neighbours' counts and shares take in part of that weight.", "The d shell of Sc is wide enough to take in part of the neighbours' states, so its weight in the filled states and at the Fermi level can be too high.", "These states are calculated without spin–orbit coupling, which would split Pt 5d."], "values": {"filled_shells": {"Sc 3d": {"electrons_per_atom": 1.8, "centre_eV": -2.64, "lower_mark_eV": -4.9, "upper_mark_eV": -0.2}, "Pt 5d": {"electrons_per_atom": 9.1, "centre_eV": -3.69, "lower_mark_eV": -4.8, "upper_mark_eV": -2.4}}, "states_at_the_fermi_level_per_eV_per_atom": 0.78, "mean_states_per_eV_per_atom_in_ranges_from_the_fermi_level": {"−1.5 to 0 eV": 0.43, "−0.3 to 0 eV": 0.63, "0 to 0.3 eV": 0.77, "0 to 1.5 eV": 0.65}, "shares_at_the_fermi_level_percent": {"Sc 3d": 56, "Pt 5d": 9, "the rest": 36}, "states_at_the_fermi_level_per_eV_per_atom_of_its_element": {"Sc 3d": 1.09, "Pt 5d": 0.17}}, "structure": {"cell": {"a": 7.432, "c": 3.447}, "sites": [["Sc", "4g", 0.1586, 0.6586, 0], ["Mg", "2b", 0, 0, 0.5], ["Pt", "4h", 0.3602, 0.8602, 0.5]], "relaxed_in": "r²SCAN", "starting_structure": "a calculated one from the Open Quantum Materials Database"}, "ground_state": {"method": "r²SCAN", "program": "our DFT code", "energy_above_hull_meV_per_atom": 19, "magnetic_order": "none"}, "notes_on_the_results": {"notes": ["Within 1.5 eV of the Fermi level the density of states, per eV and atom and averaged over about 0.1 eV, is highest (0.89) at +0.45 eV. It stays above half of that from −0.38 to +1.03 eV. Within 1.5 eV of the Fermi level it is lowest (0.29) at −0.85 eV."]}, "run_times": {"this_property": ["Our DFT code, r²SCAN single point with density of states (10 atoms, 250 k-points, 1,539-point k-mesh for the density of states): 17 s on 16 vCPUs (AMD EPYC)."]}}